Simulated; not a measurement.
{"formula": "C28H32Br2CuN8O2", "space_group": "P-1", "property": "band gap and magnetic moments under pressure", "method": {"name": "r²SCAN+rVV10, from cells of slightly less and more volume with the shape and atoms relaxed, at 0 K", "program": "dft", "known_error": "In our tests of r²SCAN on nine mostly stiff crystals without moments, the gap's dE/d ln V was on average 1.0 eV from the measured one and its dE/dP 7 meV per GPa, though a soft crystal's error per GPa can be many times that, and those tests say nothing of a magnet's slopes."}, "notes": ["Its molecules, chains or layers are only weakly bound to one another, so the modulus, and any slope per GPa, is rough.", "The remaining notes are on the crystal's structure and ground state.", "Without a U, the gap in r²SCAN+rVV10 of a compound with moments on an open d shell can be several times too narrow.", "r²SCAN+rVV10 can choose the wrong magnetic order, or give one to a crystal that really has none."], "caution": "Some of these results are doubtful; see the notes after them.", "values": {"gap_slope_with_pressure_meV_per_GPa": null, "gap_slope_with_log_volume_eV": null, "least_direct_gap_slope_with_log_volume_eV": 0.62, "log_moment_slope_with_log_volume": null, "hydrostatic_bulk_modulus_GPa": 13.1}, "structure": {"cell": {"a": 8.487, "b": 8.713, "c": 10.769, "alpha": 74.49, "beta": 68.17, "gamma": 81.01}, "sites": [["N", "2i", 0.0856, 0.9722, 0.8041], ["N", "2i", 0.1112, 0.7879, 0.0569], ["N", "2i", 0.2682, 0.9024, 0.6182], ["N", "2i", 0.2901, 0.6034, 0.1218], ["H", "2i", 0.0537, 0.3689, 0.9508], ["H", "2i", 0.079, 0.874, 0.2951], ["H", "2i", 0.0906, 0.3761, 0.6442], ["H", "2i", 0.1536, 0.0373, 0.4723], ["H", "2i", 0.1752, 0.396, 0.1328], ["H", "2i", 0.1809, 0.5941, 0.7037], ["H", "2i", 0.2015, 0.345, 0.4037], ["H", "2i", 0.3045, 0.8135, 0.8107], ["H", "2i", 0.2948, 0.1306, 0.0185], ["H", "2i", 0.3227, 0.8503, 0.0932], ["H", "2i", 0.3636, 0.0635, 0.8894], ["H", "2i", 0.4472, 0.4086, 0.1703], ["H", "2i", 0.4716, 0.9023, 0.4361], ["H", "2i", 0.4638, 0.4021, 0.8791], ["H", "2i", 0.5075, 0.7426, 0.2853], ["H", "2i", 0.4992, 0.7734, 0.5855], ["Cu", "1a", 0, 0, 0], ["C", "2i", 0.0346, 0.0481, 0.6942], ["C", "2i", 0.0597, 0.6411, 0.0683], ["C", "2i", 0.1466, 1.0051, 0.5781], ["C", "2i", 0.1701, 0.5248, 0.1095], ["C", "2i", 0.1808, 0.4572, 0.565], ["C", "2i", 0.2266, 0.8847, 0.7542], ["C", "2i", 0.2327, 0.5796, 0.5986], ["C", "2i", 0.2502, 0.7611, 0.0898], ["C", "2i", 0.2438, 0.4391, 0.4304], ["C", "2i", 0.3504, 0.6834, 0.4981], ["C", "2i", 0.3617, 0.5423, 0.3292], ["C", "2i", 0.409, 0.8173, 0.5312], ["C", "2i", 0.4152, 0.6629, 0.3641], ["C", "2i", 0.4222, 0.5321, 0.1811], ["O", "2i", 0.2689, 0.13, 0.9372], ["Br", "2i", 0.3843, 0.1045, 0.1986]], "relaxed_in": "r²SCAN+rVV10", "starting_structure": "a measured one from the Crystallography Open Database"}, "ground_state": {"method": "r²SCAN+rVV10", "program": "dft", "energy_above_hull_meV_per_atom": 187, "band_gap_eV": 2.08, "magnetic_order": "ferromagnetic", "kind_of_order_is_decided_in_this_method": false}, "notes_on_the_results": {"notes": ["With 2% less and more volume (steps of 0.02 in ln V), and the shape and atoms relaxed, in the same magnetic order, the pressure changes by +0.28 and −0.24 GPa, which is a bulk modulus of 13.1 GPa. Each 1% of volume changes a by 0.63%, b by 0.20% and c by 0.14%, and the angles too.", "The r²SCAN+rVV10 gap changes by −11 meV when squeezed and by −1 meV when stretched. Those make no single slope, as the top of the valence bands moves to another k-point when squeezed. The squeezed side alone gives a dE/d ln V of 0.53 eV and the stretched side −0.05, and neither counts as a result.", "The least direct gap changes by −12 meV when squeezed and by +13 meV when stretched, so its dE/d ln V is 0.62 eV and its dE/dP is −47.6 meV per GPa.", "The moments are too weak for a slope, at 0.016 μB per atom. From the squeezed cell to the stretched one, the integral of the spin density's size is 0.016, 0.016 and 0.016 μB per atom.", "A slope of under 1 eV in the volume is within the method's error, so even its sign is unsure.", "The remaining notes are on the crystal's structure and ground state.", "The magnetic order is undecided, since the lowest states are too close to rank with confidence. The spins lie 8.5 Å or more apart and hardly couple, so they would be paramagnetic at all but the lowest temperatures."]}, "run_times": {"this_property": ["r²SCAN+rVV10 relaxation in a fixed cell, 11 runs (73 atoms, 72 k-points, spin-polarised): from 77 s (1 step) to 4.9 min (10 steps) on 16 vCPUs (AMD EPYC), summing to 38 min.", "r²SCAN+rVV10 single point with band energies, 3 runs (73 atoms, 72 k-points, spin-polarised): from 1.7 min to 1.9 min (both of those: bands at 67 k-points) on 16 vCPUs (AMD EPYC), summing to 5.4 min.", "Together these used 11 vCPU-hours."]}}